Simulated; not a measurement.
{"formula": "ZnRh2O4", "space_group": "Fd-3m", "property": "elastic stiffness", "method": {"name": "r²SCAN, from the stresses under strains of about 1% with the atoms relaxed, at 0 K", "program": "dft", "known_error": "In our tests of r²SCAN on semiconductors and insulators without moments, the bulk modulus was typically 6% from the measured one (167 crystals), and the shear modulus 4%, mostly too high (57)."}, "notes": ["The constants are the independent ones, in Voigt's notation.", "The first three moduli are a polycrystal's, as Hill's means of Reuss's and Voigt's bounds, and they give the sound speeds and the Debye temperature. The hydrostatic bulk modulus is a single crystal's, in the limit of zero pressure. The minimum conductivity is Cahill's estimate of what vibrations alone would carry in the same solid fully disordered, at high temperature, and isn't the crystal's.", "An elastically stable crystal can still have unstable vibrations.", "The remaining notes are on the crystal's structure and ground state.", "The gap of an oxide of Zn, Cd, In or tetravalent Sn in r²SCAN is often half the real one."], "structure": {"origin_choice": 2, "cell": {"a": 8.52}, "sites": [["Zn", "8a", 0.125, 0.125, 0.125], ["Rh", "16d", 0.5, 0.5, 0.5], ["O", "32e", 0.2599, 0.2599, 0.2599]], "relaxed_in": "r²SCAN", "starting_structure": "a measured one from the Crystallography Open Database"}, "values": {"bulk_modulus_GPa": 201, "shear_modulus_GPa": 62.9, "young_modulus_GPa": 171, "poisson_ratio": 0.36, "elastically_stable": true, "elastic_constants_GPa": {"C11": 275, "C12": 164, "C44": 68.3}, "density_g_per_cm3": 7.2, "hydrostatic_bulk_modulus_GPa": 201, "bulk_modulus_bounds_GPa": [201, 201], "shear_modulus_bounds_GPa": [62.6, 63.2], "universal_anisotropy_index": 0.05, "bulk_over_shear_modulus": 3.2, "young_moduli_along_x_y_z_GPa": [153, 153, 153], "linear_compressibilities_along_x_y_z_per_TPa": [1.66, 1.66, 1.66], "longitudinal_sound_speed_km_per_s": 6.29, "transverse_sound_speed_km_per_s": 2.96, "mean_sound_speed_km_per_s": 3.33, "debye_temperature_K": 445, "minimum_lattice_thermal_conductivity_W_per_m_K": 1.4}, "ground_state": {"method": "r²SCAN", "program": "dft", "energy_above_hull_meV_per_atom": 0, "magnetic_order": "none"}, "run_times": {"this_property": ["r²SCAN relaxation in a fixed cell for the elastic constants, 2 runs (14 atoms, 5×5×5 k-mesh, 4 steps): 9 to 10 s each on 16 vCPUs (AMD EPYC).", "r²SCAN relaxation in a fixed cell for the elastic constants (14 atoms, 5×5×5 k-mesh, 1 step): 5 s on 4 vCPUs (AMD EPYC).", "Together these used 5.4 vCPU-minutes."]}}